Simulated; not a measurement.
{"kind": "a ferroelectric domain wall in a random alloy", "material": "Al₀.₀₈₃Ga₀.₉₁₇N", "phase": "wurtzite (P6₃mc), whose non-polar parent has flat hexagonal layers. That phase is assumed, and needn't be the stable one, nor switch in practice", "condition": "on its own relaxed lattice", "wall": "180° wall on (10-10), the zigzag inversion boundary IDB*", "method": "Plane-wave PAW DFT at 0 K, with no applied field and no zero-point energy, in the DFT code, whose builds are named with the runs below. The main method is r²SCAN+rVV10, on whose forces the structures were relaxed. The periodic cell has 216 sites and two walls, and is 25 Å long. It holds one random arrangement (number 1), with the guests spread evenly over the planes, and its lattice is the single domain's, relaxed in the host's shape. The wall's energy is the mean of four walls, from two cells in which the domains have changed places, so that the alloy's local preference for either domain cancels. One wall was then put at four places, 2.7 Å apart, which climbing elastic bands join, with the wall held flat, so that all the rows of atoms in one plane reverse together. A wall that moves row by row meets lower barriers. The learned potential PET-MAD proposed starts and steps. It relaxed 6 shaken copies of each single domain, 11 of each place of the wall and several starting paths for each band, and DFT tried the lowest. A copy of a single domain in which a row had reversed wasn't counted, though in a rich alloy one can be lower. The values in r²SCAN, PBEsol, LDA and HSE06 are single points on the main method's structures, stretched as each one's lattice of the pure host is, which tend to agree better than separate relaxations would. In a rich alloy the pure host's stretch leaves the other methods under stress. The DFT code's energies are on a shifted 2×2×1 k-mesh, at a cutoff of 540 eV (510 in HSE06). Its search for lower electronic states was on for each of those points, which were closed shells, without spin.", "numerical_checks": "One arrangement in a small cell is only a sample. Along one series of AlScN the wall's energy strayed from a smooth trend by up to about 20%. Barriers hold only for the cell that is named, since in AlN eight lone defects' effects on one changed by 100% of their mean size, on average, in a cell of twice the area.", "series": ["The 180° wall on (10-10), the zigzag inversion boundary IDB*, in AlN alloyed with Ga, in arrangement 1, changing the share of its Al that is replaced", "The 180° wall on (10-10), the zigzag inversion boundary IDB*, in AlN with about 92% of its Al replaced, in arrangement 1, changing the guests"], "lab_check": "No measured barrier or binding energy was found, nor any directly measured wall energy, so those are unchecked. The main method met five of six marks on walls' structure and gap, which were set beforehand. At GaN's (10-10) wall one domain's Ga layers lie 7.5 pm along c from the other's N layers, against a measured 8 ± 1 (7% less), and the wall expands by 4.7 pm, against 0 ± 4, which is the miss (1.7% of the planes' spacing; Labat et al., doi:10.1021/acsnano.5b03857). That plane is lower than (11-20), as is seen. The gap there is unchanged within 0.4%, where luminescence suggests a fall of 0.55% (arXiv:1607.04036). That met its mark only barely, so small changes of a gap shouldn't be trusted. In GaN with 31% Sc, the steps between facing columns are 2% larger for the metals, and 15% smaller for N, than those imaged in a film that its authors modelled at that share (arXiv:2312.08645).", "wall_energy_mJ_per_m2": {"r²SCAN+rVV10": 341, "r²SCAN": 324, "PBEsol": 318, "LDA": 341, "HSE06": 317}, "mean_barrier_of_the_three_steps_in_both_directions_mJ_per_m2": {"r²SCAN+rVV10": 573, "r²SCAN": 571, "PBEsol": 538, "LDA": 567, "HSE06": 575}, "agreement": "The methods agree on the sign of the wall's energy, and span 7% of the largest value. The methods agree on the sign of the mean barrier to one step of the wall, and span 6% of the largest value.", "frame": "The wall lies in the xy plane, with the domain A above it and B below, and a step moves it upwards, so that B grows. From the non-polar parent, A's cations are shifted against its anions towards +x, and B's towards −x, and at a 90° wall both towards +z as well. A row is a line of atoms along x.", "steps": [{"band": 1, "cations_in_the_rows_that_reverse": {"Ga": 11, "Al": 1}, "barrier_upwards_and_downwards_eV": {"r²SCAN+rVV10": [3.521, 3.469], "r²SCAN": [3.514, 3.465], "PBEsol": [3.323, 3.277], "LDA": [3.442, 3.405], "HSE06": [3.527, 3.486]}}, {"band": 2, "cations_in_the_rows_that_reverse": {"Ga": 11, "Al": 1}, "barrier_upwards_and_downwards_eV": {"r²SCAN+rVV10": [3.462, 3.507], "r²SCAN": [3.457, 3.501], "PBEsol": [3.269, 3.31], "LDA": [3.397, 3.429], "HSE06": [3.478, 3.513]}}, {"band": 3, "cations_in_the_rows_that_reverse": {"Ga": 11, "Al": 1}, "barrier_upwards_and_downwards_eV": {"r²SCAN+rVV10": [3.562, 3.545], "r²SCAN": [3.555, 3.54], "PBEsol": [3.363, 3.348], "LDA": [3.484, 3.473], "HSE06": [3.566, 3.555]}}], "in_r²SCAN+rVV10": {"lattice_Å": {"a": 3.17, "c": 5.16}, "shift_between_the_domains_as_a_share_of_the_pure_host's": 1.079, "wall's_area_in_the_cell_Å2": 98.2, "pure_host's_wall_energy_mJ_per_m2": 257, "bonds_and_charges": {"about": "An ion's neighbours are the counter-ions within 1.27 times the mean of its three shortest bonds.", "in_a_single_domain": {"Ga": {"ions_by_number_of_neighbours": {"4": 99}, "shortest_mean_longest_bond_Å": [1.937, 1.944, 1.961], "least_and_most_Bader_charge": [1.66, 1.67]}, "N": {"least_and_most_Bader_charge": [-2.07, -1.67]}, "Al": {"ions_by_number_of_neighbours": {"4": 9}, "shortest_mean_longest_bond_Å": [1.888, 1.893, 1.902], "least_and_most_Bader_charge": [2.5, 2.5]}}, "within_2.9_Å_of_the_walls": {"Ga": {"ions_by_number_of_neighbours": {"4": 44}, "shortest_mean_longest_bond_Å": [1.916, 1.938, 1.992], "least_and_most_Bader_charge": [1.66, 1.69]}, "N": {"least_and_most_Bader_charge": [-2.08, -1.67]}, "Al": {"ions_by_number_of_neighbours": {"4": 4}, "shortest_mean_longest_bond_Å": [1.876, 1.888, 1.91], "least_and_most_Bader_charge": [2.5, 2.5]}}}}, "gap_on_the_k-mesh,_which_misses_Γ,_in_a_single_domain_and_with_the_walls_eV": {"r²SCAN+rVV10": [3.4, 3.44], "HSE06": [4.28, 4.31]}, "structure_in_r²SCAN+rVV10": {"about": "The atoms within 2.9 Å of the plane where the domains were joined, in Å.", "cell": [[10.32, 0.0, 0.0], [0.0, 9.511, 0.0], [-0.006, 1.585, 24.8]], "atoms": ["Ga -0.369 6.332 -1.845", "N 2.852 6.336 -1.862", "Ga -0.380 0.003 -1.836", "N 2.862 0.001 -1.856", "Ga -0.382 3.170 -1.842", "N 2.860 3.168 -1.863", "Ga 4.793 6.330 -1.833", "N 8.010 6.330 -1.848", "Ga 4.800 0.001 -1.839", "N 7.997 0.039 -1.827", "Ga 4.800 3.173 -1.836", "N 7.992 3.136 -1.828", "Ga 2.235 7.924 -0.974", "N 0.254 7.922 -0.966", "Ga 2.235 1.586 -0.974", "N 0.261 1.588 -0.964", "Ga 2.234 4.751 -0.971", "N 0.254 4.750 -0.957", "Ga 7.394 7.931 -0.971", "N 5.416 7.922 -0.961", "Al 7.376 1.585 -0.964", "N 5.465 1.585 -0.980", "Ga 7.382 4.744 -0.955", "N 5.394 4.753 -0.911", "Ga 0.331 7.921 0.977", "N 2.312 7.921 0.967", "Ga 0.333 1.587 0.976", "N 2.314 1.587 0.966", "Ga 0.333 4.752 0.981", "N 2.308 4.752 0.969", "Ga 5.490 7.914 0.978", "N 7.468 7.926 0.973", "Ga 5.503 1.592 0.965", "N 7.489 1.585 0.919", "Al 5.508 4.753 0.971", "N 7.418 4.750 0.992", "Ga 2.934 9.511 1.847", "N -0.289 9.510 1.861", "Ga 2.948 3.170 1.847", "N -0.297 3.169 1.864", "Ga 2.945 6.335 1.847", "N -0.295 6.336 1.864", "Ga 8.092 9.520 1.844", "N 4.877 9.514 1.856", "Ga 8.084 3.161 1.849", "N 4.895 3.203 1.835", "Ga 8.086 6.336 1.849", "N 4.888 6.298 1.838"]}, "run_times": ["r²SCAN+rVV10 relaxation of the unit cell, with starts or steps proposed by the learned potential PET-MAD, and its Berry phases (4 atoms): 26 s on 8 vCPUs (AMD EPYC).", "r²SCAN+rVV10 relaxations and elastic bands of a clean wall in the DFT code, with starts or steps proposed by the learned potential PET-MAD (36 atoms): 259 s on 8 vCPUs (AMD EPYC).", "r²SCAN+rVV10 single points, with a search for lower electronic states, 2 runs (36 to 216 atoms): 39 to 1,473 s each on 8 vCPUs (AMD EPYC).", "r²SCAN+rVV10 relaxations of the alloy's two single domains, in the DFT code, with starts or steps proposed by the learned potential PET-MAD (216 atoms): 443 s on 8 vCPUs (AMD EPYC).", "r²SCAN+rVV10 relaxations of the alloy with the wall at one place, in the DFT code, with starts or steps proposed by the learned potential PET-MAD, 5 runs (216 atoms): 280 to 418 s each on 8 vCPUs (AMD EPYC).", "r²SCAN+rVV10 elastic bands of one step of the wall, in the DFT code, with starts or steps proposed by the learned potential PET-MAD, 3 runs (216 atoms): 1,513 to 1,745 s each on 8 vCPUs (AMD EPYC).", "r²SCAN relaxation of the unit cell, with starts or steps proposed by the learned potential PET-MAD, and its Berry phases (4 atoms): 22 s on 8 vCPUs (AMD EPYC).", "r²SCAN single points, with a search for lower electronic states (216 atoms): 786 s on 8 vCPUs (AMD EPYC).", "PBEsol relaxation of the unit cell, with starts or steps proposed by the learned potential PET-MAD, and its Berry phases (4 atoms): 20 s on 8 vCPUs (AMD EPYC).", "PBEsol single points, with a search for lower electronic states (216 atoms): 560 s on 8 vCPUs (AMD EPYC).", "LDA relaxation of the unit cell, with starts or steps proposed by the learned potential PET-MAD, and its Berry phases (4 atoms): 17 s on 8 vCPUs (AMD EPYC).", "LDA single points, with a search for lower electronic states (216 atoms): 564 s on 8 vCPUs (AMD EPYC).", "HSE06 relaxation of the unit cell, with starts or steps proposed by the learned potential PET-MAD (4 atoms): 19 s on 8 vCPUs (AMD EPYC).", "HSE06 single points, with a search for lower electronic states (216 atoms): 221 s on one H200."]}